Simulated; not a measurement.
{"formula": "UIBr2", "space_group": "Cmcm", "property": "band gap", "method": {"name": "HSE06, without phonons or spin–orbit coupling", "program": "dft", "known_error": "We have no test on such magnets, and in our tests on four magnetic dioxides of actinides HSE06 missed the measured gap by 0.3 eV on average."}, "notes": ["Spin–orbit coupling, which is left out, splits a partly filled f shell, and may change this gap markedly.", "Coordinates of k are in the reciprocal axes of the conventional cell.", "The remaining notes are on the crystal's structure and ground state.", "A partly filled 5f shell has several states in r²SCAN, and a calculation can end in one that is up to 0.1 eV per atom above the lowest, with another gap and another ranking of the magnetic orders.", "The ground state's moments on uranium are the spins alone, without the orbital moments that spin–orbit coupling brings. The real moments on uranium, and their order, may be quite different, or they may vanish.", "r²SCAN puts the filled 5f levels of uranium too high and the empty ones too low, so the real gap may be much wider than r²SCAN's, as it was by 1.5 to 2 eV in our tests of three dioxides.", "r²SCAN+rVV10 can choose the wrong magnetic order, or give one to a crystal that really has none."], "caution": "Some of these results are doubtful; see the notes after them.", "structure": {"cell": {"a": 4.258, "b": 13.174, "c": 9.227}, "sites": [["U", "4c", 0, 0.2431, 0.25], ["I", "4c", 0, 0.5661, 0.25], ["Br", "8f", 0, 0.1527, 0.5659]], "relaxed_in": "r²SCAN+rVV10", "starting_structure": "a calculated one from the Alexandria database"}, "values": {"band_gap_eV": 1.66, "gap_type": "direct", "valence_top_at": "zone-boundary point k = (0, 1, 0)", "conduction_bottom_at": "zone-boundary point k = (0, 1, 0)", "least_direct_gap_eV": 1.66, "band_gap_with_spin_orbit_eV": null}, "ground_state": {"method": "r²SCAN+rVV10", "program": "dft", "energy_above_hull_meV_per_atom": 9, "band_gap_eV": 0.64, "band_gap_with_spin_orbit_eV": 0.43, "magnetic_order": "ferromagnetic", "kind_of_order_is_decided_in_this_method": false}, "notes_on_the_results": {"notes": ["Both edges belong to the majority spin.", "HSE06's state is the lower of two that were found with the d or f orbitals filled differently, by 6 meV per atom.", "HSE06 with spin–orbit coupling isn't set up here for magnets. The change that the coupling makes in r²SCAN+rVV10 would leave a gap of 1.45 eV, but what it does to this partly filled shell there needn't hold in HSE06.", "The remaining notes are on the crystal's structure and ground state.", "The magnetic order is undecided, since the lowest states are too close to rank with confidence.", "The gap depends on the order: in r²SCAN+rVV10 and on the same k-points, another state, with opposed spins and no net moment, has a gap that is 0.17 eV wider."]}, "run_times": {"this_property": ["HSE06 single point with band energies, 2 runs (8 atoms, 45 k-points, bands at 6 k-points, spin-polarised): 3.7 to 3.8 min each on 16 vCPUs (Intel Xeon).", "PBEsol+U single point, 2 runs (8 atoms, 12 k-points, spin-polarised): 17 to 29 s each on 4 vCPUs (Intel Xeon).", "PBEsol+U search for the lowest filling of the orbitals (8 atoms, 12 k-points, spin-polarised, light settings): 19 s on 4 vCPUs (Intel Xeon).", "Together these used 2.1 vCPU-hours."]}}